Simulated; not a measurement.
{"formula": "CsKSn2O3", "space_group": "R-3m", "property": "band gap", "method": {"name": "HSE06, without phonons or spin–orbit coupling, but for the values that name the coupling", "program": "dft", "known_error": "In our tests on 31 oxides and halides of Zn, Cd, Ga, In, Ge, Sn or Sb, HSE06's gap was nearly always narrower than the measured one, by 0.55 eV on average."}, "notes": ["The change that spin–orbit coupling makes to the gap is from HSE06 made self-consistent with it."], "structure": {"cell": {"a": 6.036, "c": 15.685}, "sites": [["Cs", "3a", 0, 0, 0], ["K", "3b", 0, 0, 0.5], ["Sn", "6c", 0, 0, 0.2342], ["O", "9d", 0.5, 0, 0.5]], "relaxed_in": "r²SCAN+rVV10", "starting_structure": "a calculated one, made by putting other elements into a structure from the Materials Project or the Crystallography Open Database and relaxing it with the learned potential PET-OMat"}, "values": {"band_gap_eV": 1.74, "gap_type": "direct", "valence_top_at": "Γ", "conduction_bottom_at": "Γ", "least_direct_gap_eV": 1.74, "band_gap_with_spin_orbit_eV": 1.65, "least_direct_gap_with_spin_orbit_eV": 1.65}, "ground_state": {"method": "r²SCAN+rVV10", "program": "dft", "energy_above_hull_meV_per_atom": 21, "band_gap_eV": 1.32, "band_gap_with_spin_orbit_eV": 1.23, "magnetic_order": "none"}, "run_times": {"this_property": ["HSE06 single point, 2 runs (7 atoms): 6 s (3×3×3 k-mesh) and 8 s (108 k-points) on 16 vCPUs (Intel Xeon).", "HSE06+SOC single point (7 atoms, 3×3×3 k-mesh): 33 s on 16 vCPUs (Intel Xeon).", "Together these used 13 vCPU-minutes."]}}